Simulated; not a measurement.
{"material": "amorphous SiO₂/largely crystalline HfO₂ with an oxide layer of 75% Pa and 25% Nb", "family": "dipole layers between amorphous silica and largely crystalline hafnia", "design": {"dopant": "Nb", "codopant": "Pa", "share": 75}, "added_cations_1e14_per_cm2": {"Nb": 1.81, "Pa": 5.44}, "method": "Learned potentials made this structure. NEP89 quenched the two films, and PET-MAD relaxed them, and then, with every mass set to 25 u, melted the middle of the stack at 5000 K, held it at 3200 K for 4.5 ps, cooled it to 1400 K in 9 ps and then to 100 K, and relaxed it. r²SCAN at 500 eV (PAW, Γ point, dipole correction) then relaxed it for up to 12 steps, towards 0.12 eV/Å. Atoms tagged 0 stayed where the potentials put them, and those tagged 2 moved as one body. The undoped stacks' and crystalline oxides' values were calculated beforehand in the DFT code, with the same PAW files. A threshold shift is the vacuum step of a blank, which is the same stack with a layer of HfO₂, less this stack's.", "check_against_measurements": "This method missed its check: for six elements, differences between mean shifts were 0.32 V off, where 0.25 was allowed and predicting no change gives 0.44. That supports a large change's direction, and not its size. The other quantities are unchecked. No measured shift was compared for Nb. No measured shift was compared for Pa.", "limits": "There is no silicon channel, gate metal or fixed charge, and the layer was put at the interface by hand. The potentials have no explicit long-range electrostatics. PET-MAD's energies favour large dipoles more than r²SCAN's do, so it probably exaggerates differences between layers. The slab's free faces can set its gap. The melt's height is fixed by an assumed volume for each oxide, which the added thickness mostly repeats.", "note": "This is one small glass. Its step scatters from glass to glass by 0.6 to 1.2 V, depending on the layer, so only the mean of many is a prediction. A state's shares are as the DFT code divides it among the atoms, and another division would give other shares.", "zero_of_the_shifts": "The blank only adds HfO₂ to HfO₂, which should shift nothing, yet its vacuum step lies 0.26 ± 0.05 V from that of the stack with no layer, for an unknown cause. So the zero of these shifts is unsure by about that much, and those from the blank were mostly more negative than the measured ones. This layer's mean shift is negative from the blank and positive from the stack with no layer, so the calculation doesn't show which way it moves a threshold.", "threshold_shift_of_all_cells_V": {"mean": -0.155, "standard_error": 0.06, "cells": 128, "mean_from_the_stack_with_no_layer": 0.11}, "r2SCAN": {"vacuum_step_hafnia_less_silica_eV": -1.249, "slab_gap_eV": 2.718, "highest_filled_state_shares": {"O": 0.93, "Si": 0.0, "Hf": 0.05, "Nb": 0.0, "Pa": 0.02}, "lowest_empty_state_shares": {"O": 0.17, "Si": 0.0, "Hf": 0.01, "Nb": 0.13, "Pa": 0.69}, "threshold_shift_V": -0.133, "largest_force_left_eV_per_angstrom": 0.098, "dopants": {"Nb": {"effective_coordination_number": 5.04, "oxygen_bond_angstrom": 1.954, "share_of_its_oxygens_on_Si": 0.27, "share_of_its_oxygens_on_Hf": 0.55}, "Pa": {"effective_coordination_number": 5.29, "oxygen_bond_angstrom": 2.168, "share_of_its_oxygens_on_Si": 0.27, "share_of_its_oxygens_on_Hf": 0.57}}, "Si_O_Si_bridges": 43, "oxygens_on_one_Si": 10, "O_O_bonds": 0}, "structure_from_the_learned_potentials": {"cell_angstrom": [10.5, 10.5, 30.0], "elements": "O O O O O O O O Si O Si O O O Si O Si O O Si O Si O O Si Si Si O O O Si O O O Si O Si O O O Si O O O O O O O O Si Si Si Si O Si O O O O Si O O Si O Si O Si O O O Si Si Hf O O Hf Hf O O O O Hf O O O O O Hf O Hf O O O O Hf O O Hf O Hf O Hf O O O O O O Hf O O O O Hf Hf Hf O Hf O O Hf O O O Hf O Hf O O O Hf Hf O O Hf O Hf O O O Hf O Hf O O O O Nb O O O Pa O Pa O Pa O O Pa O O O O O Pa Pa Nb O O O O O", "tags": "0010101011011011001010000001111001010101011010001010001011110011101010112121222212122121111211212112121222112222121121221121221221221121111212111111111111111111111111111111", "positions_angstrom": [[5.346, 7.885, 5.671], [6.791, 5.822, 6.072], [6.113, 0.716, 10.32], [0.037, 2.566, 6.887], [6.025, 6.31, 11.743], [3.437, 4.273, 8.306], [8.613, 5.604, 12.188], [1.665, 0.792, 5.919], [3.812, 8.93, 11.494], [3.434, 0.908, 15.241], [1.586, 2.216, 6.681], [7.274, 4.764, 10.108], [0.474, 6.621, 11.769], [2.336, 8.826, 7.418], [7.186, 10.276, 9.557], [1.818, 3.329, 10.239], [7.77, 0.373, 6.52], [4.191, 5.452, 6.048], [6.645, 3.958, 12.635], [1.474, 7.513, 7.894], [5.097, 1.92, 12.497], [8.383, 5.905, 6.341], [7.542, 0.557, 8.115], [5.347, 9.317, 7.868], [9.937, 8.491, 6.131], [5.214, 8.133, 8.982], [2.143, 9.734, 6.056], [0.146, 3.892, 12.102], [4.855, 8.432, 12.615], [4.073, 8.188, 10.069], [9.923, 0.026, 11.186], [5.153, 6.782, 8.067], [8.458, 3.424, 8.207], [1.75, 1.902, 12.639], [2.932, 2.97, 9.121], [3.79, 0.022, 11.323], [5.375, 6.476, 6.47], [2.882, 9.466, 17.484], [8.534, 5.994, 7.966], [2.343, 8.35, 11.882], [9.028, 3.075, 6.709], [9.867, 0.08, 12.808], [9.868, 5.054, 9.933], [8.937, 9.77, 6.221], [8.765, 6.847, 15.467], [9.098, 7.178, 5.595], [3.725, 9.862, 5.615], [1.899, 6.135, 7.114], [8.526, 10.372, 10.429], [8.52, 4.809, 9.077], [5.112, 6.854, 12.962], [2.922, 4.879, 6.875], [5.168, 9.394, 6.239], [10.449, 7.977, 7.586], [1.304, 9.257, 17.35], [0.84, 8.941, 5.352], [6.654, 8.689, 9.665], [0.065, 1.457, 10.72], [0.232, 9.19, 10.708], [0.953, 2.63, 11.428], [6.382, 10.398, 5.806], [2.355, 1.893, 8.068], [1.11, 7.867, 10.926], [4.144, 2.318, 9.983], [5.881, 2.869, 13.558], [8.192, 1.866, 6.012], [4.8, 1.277, 11.038], [2.261, 3.598, 6.083], [1.582, 7.292, 9.487], [8.988, 4.465, 5.857], [10.061, 5.29, 11.532], [7.136, 5.146, 11.685], [3.91, 2.36, 24.223], [9.214, 7.912, 20.766], [2.621, 4.113, 24.593], [5.272, 7.436, 19.226], [1.245, 4.112, 23.123], [0.123, 9.362, 22.826], [7.902, 5.855, 22.632], [7.897, 9.357, 22.632], [3.448, 0.357, 20.052], [3.907, 9.36, 24.223], [9.622, 1.731, 14.891], [5.376, 5.861, 22.825], [5.061, 7.61, 24.644], [6.957, 4.101, 21.045], [2.649, 9.36, 22.64], [7.731, 8.03, 16.801], [5.803, 7.031, 17.122], [9.267, 0.233, 17.744], [6.51, 9.277, 15.687], [7.867, 7.609, 24.584], [5.395, 9.445, 18.569], [7.023, 2.066, 14.395], [1.244, 7.613, 23.124], [0.101, 2.572, 20.112], [2.616, 0.61, 24.594], [5.262, 0.906, 19.44], [8.957, 0.583, 19.86], [3.913, 5.86, 24.221], [4.34, 2.703, 20.098], [6.496, 4.111, 23.118], [4.737, 1.361, 17.492], [10.308, 7.613, 24.648], [5.063, 4.11, 24.645], [2.619, 7.613, 24.596], [9.043, 4.293, 19.514], [3.595, 5.504, 15.848], [9.156, 9.36, 24.215], [2.653, 5.864, 22.639], [0.125, 2.362, 22.827], [5.372, 9.362, 22.828], [0.813, 5.9, 14.871], [9.157, 2.361, 24.216], [8.474, 2.503, 20.438], [5.654, 4.075, 19.451], [5.059, 0.611, 24.647], [2.279, 2.202, 20.445], [7.866, 0.613, 24.58], [10.306, 0.611, 24.644], [8.419, 2.828, 16.106], [0.664, 0.121, 16.702], [7.868, 4.113, 24.593], [4.285, 5.6, 19.781], [6.489, 0.612, 23.115], [7.899, 2.369, 22.632], [7.957, 9.467, 20.514], [0.128, 5.863, 22.832], [10.31, 4.109, 24.646], [7.723, 1.038, 16.693], [1.242, 0.612, 23.122], [9.157, 5.859, 24.218], [9.905, 4.415, 16.696], [9.587, 2.23, 17.711], [6.491, 7.612, 23.114], [6.544, 7.823, 20.791], [2.072, 9.34, 20.397], [3.438, 7.916, 19.817], [9.09, 6.821, 18.004], [2.651, 2.358, 22.641], [2.353, 5.984, 20.296], [5.373, 2.362, 22.827], [0.358, 3.686, 18.483], [1.846, 4.159, 20.999], [4.985, 4.093, 17.488], [7.987, 9.153, 18.488], [1.167, 5.56, 18.706], [10.163, 6.27, 16.468], [1.299, 7.544, 21.056], [6.872, 2.376, 19.15], [9.064, 9.384, 16.12], [8.444, 6.147, 20.264], [1.242, 0.561, 21.094], [2.355, 7.184, 14.563], [0.684, 9.341, 18.856], [4.632, 9.936, 16.412], [2.172, 2.76, 18.377], [7.226, 9.605, 13.018], [1.256, 0.877, 14.464], [4.903, 3.568, 14.675], [7.113, 4.427, 16.063], [5.894, 6.461, 14.349], [3.635, 6.212, 13.095], [1.684, 2.842, 15.502], [8.131, 0.012, 14.321], [3.456, 2.958, 16.42], [5.525, 5.463, 15.93], [1.49, 9.379, 14.304], [1.041, 7.811, 16.618], [6.538, 0.418, 20.977], [6.725, 5.868, 19.097], [3.916, 8.299, 15.218]]}, "structure_after_r2SCAN": {"cell_angstrom": [10.5, 10.5, 30.0], "elements": "O O O O O O O O Si O Si O O O Si O Si O O Si O Si O O Si Si Si O O O Si O O O Si O Si O O O Si O O O O O O O O Si Si Si Si O Si O O O O Si O O Si O Si O Si O O O Si Si Hf O O Hf Hf O O O O Hf O O O O O Hf O Hf O O O O Hf O O Hf O Hf O Hf O O O O O O Hf O O O O Hf Hf Hf O Hf O O Hf O O O Hf O Hf O O O Hf Hf O O Hf O Hf O O O Hf O Hf O O O O Nb O O O Pa O Pa O Pa O O Pa O O O O O Pa Pa Nb O O O O O", "tags": "0010101011011011001010000001111001010101011010001010001011110011101010112121222212122121111211212112121222112222121121221121221221221121111212111111111111111111111111111111", "positions_angstrom": [[5.346, 7.885, 5.671], [6.791, 5.822, 6.072], [6.045, 0.686, 10.226], [0.037, 2.566, 6.887], [5.97, 6.373, 11.683], [3.437, 4.273, 8.306], [8.549, 5.608, 12.172], [1.665, 0.792, 5.919], [3.767, 8.923, 11.472], [3.274, 0.84, 15.136], [1.586, 2.216, 6.681], [7.242, 4.814, 10.056], [0.41, 6.656, 11.786], [2.336, 8.826, 7.418], [7.163, 10.259, 9.536], [1.79, 3.319, 10.223], [7.77, 0.373, 6.52], [4.191, 5.452, 6.048], [6.532, 3.98, 12.489], [1.474, 7.513, 7.894], [5.055, 1.878, 12.442], [8.383, 5.905, 6.341], [7.542, 0.557, 8.115], [5.347, 9.317, 7.868], [9.937, 8.491, 6.131], [5.214, 8.133, 8.982], [2.143, 9.734, 6.056], [0.129, 3.916, 12.104], [4.742, 8.424, 12.653], [4.066, 8.174, 10.065], [9.874, 0.028, 11.183], [5.153, 6.782, 8.067], [8.458, 3.424, 8.207], [1.695, 1.891, 12.611], [2.932, 2.97, 9.121], [3.728, 0.006, 11.271], [5.375, 6.476, 6.47], [2.728, 9.433, 17.386], [8.534, 5.994, 7.966], [2.296, 8.326, 11.852], [9.028, 3.075, 6.709], [9.826, 0.0, 12.81], [9.854, 5.058, 9.945], [8.937, 9.77, 6.221], [8.803, 6.749, 15.424], [9.098, 7.178, 5.595], [3.725, 9.862, 5.615], [1.899, 6.135, 7.114], [8.486, 10.36, 10.429], [8.52, 4.809, 9.077], [5.034, 6.831, 12.924], [2.922, 4.879, 6.875], [5.168, 9.394, 6.239], [10.449, 7.977, 7.586], [1.158, 9.202, 17.209], [0.84, 8.941, 5.352], [6.657, 8.664, 9.656], [-0.018, 1.482, 10.735], [0.213, 9.216, 10.667], [0.916, 2.643, 11.412], [6.382, 10.398, 5.806], [2.355, 1.893, 8.068], [1.054, 7.877, 10.893], [4.131, 2.328, 9.979], [5.854, 2.869, 13.43], [8.192, 1.866, 6.012], [4.764, 1.243, 10.99], [2.261, 3.598, 6.083], [1.556, 7.274, 9.487], [8.988, 4.465, 5.857], [10.01, 5.298, 11.541], [7.072, 5.199, 11.619], [3.743, 2.214, 24.013], [9.049, 7.772, 20.568], [2.454, 3.967, 24.383], [5.116, 7.281, 19.023], [1.077, 3.966, 22.913], [-0.045, 9.216, 22.616], [7.735, 5.709, 22.422], [7.729, 9.211, 22.422], [3.286, 0.226, 19.849], [3.739, 9.214, 24.014], [9.574, 1.699, 14.822], [5.208, 5.715, 22.615], [4.893, 7.464, 24.434], [6.857, 3.981, 20.828], [2.481, 9.214, 22.43], [7.632, 7.896, 16.61], [5.696, 6.935, 16.976], [9.101, 0.143, 17.594], [6.382, 9.162, 15.494], [7.699, 7.463, 24.374], [5.226, 9.302, 18.357], [7.048, 2.124, 14.241], [1.076, 7.467, 22.915], [0.066, 2.28, 19.855], [2.448, 0.464, 24.385], [5.105, 0.764, 19.249], [8.799, 0.434, 19.711], [3.745, 5.714, 24.011], [4.21, 2.548, 19.926], [6.328, 3.966, 22.908], [4.638, 1.181, 17.285], [10.14, 7.467, 24.438], [4.895, 3.965, 24.436], [2.451, 7.467, 24.386], [9.129, 4.194, 19.559], [3.5, 5.21, 15.824], [8.988, 9.214, 24.006], [2.485, 5.718, 22.43], [-0.043, 2.217, 22.617], [5.204, 9.217, 22.618], [0.756, 5.808, 14.85], [8.99, 2.216, 24.006], [8.369, 2.371, 20.198], [5.503, 3.924, 19.28], [4.891, 0.466, 24.438], [2.135, 2.038, 20.253], [7.698, 0.467, 24.371], [10.138, 0.465, 24.435], [8.317, 2.811, 15.966], [0.512, 0.073, 16.582], [7.701, 3.968, 24.384], [4.112, 5.447, 19.545], [6.321, 0.466, 22.906], [7.732, 2.223, 22.423], [7.796, 9.324, 20.313], [-0.04, 5.717, 22.622], [10.142, 3.964, 24.437], [7.61, 0.953, 16.453], [1.074, 0.466, 22.913], [8.989, 5.713, 24.009], [9.811, 4.272, 16.566], [9.281, 2.188, 17.712], [6.324, 7.466, 22.905], [6.397, 7.656, 20.584], [1.924, 9.197, 20.193], [3.274, 7.754, 19.592], [8.911, 6.686, 17.926], [2.483, 2.212, 22.431], [2.182, 5.859, 20.046], [5.205, 2.217, 22.617], [0.264, 3.539, 18.33], [1.62, 4.052, 20.73], [4.986, 3.888, 17.314], [7.844, 9.06, 18.279], [0.991, 5.504, 18.383], [10.156, 6.147, 16.506], [1.147, 7.397, 20.839], [6.739, 2.225, 18.98], [8.926, 9.315, 15.939], [8.243, 6.005, 20.125], [1.105, 0.384, 20.91], [2.126, 7.183, 14.337], [0.487, 9.224, 18.687], [4.465, 9.77, 16.239], [2.112, 2.704, 18.192], [6.929, 10.05, 12.788], [1.093, 0.839, 14.384], [4.871, 3.521, 14.55], [7.054, 4.423, 15.918], [5.857, 6.428, 14.271], [3.563, 6.172, 13.051], [1.547, 2.725, 15.457], [7.935, -0.008, 14.253], [3.382, 2.869, 16.262], [5.4, 5.346, 15.792], [1.46, 9.279, 14.255], [0.929, 7.761, 16.473], [6.349, 0.237, 20.774], [6.572, 5.701, 18.918], [3.726, 8.021, 15.276]]}, "run_times": ["melt and quench of 2 cells with the learned potential PET-MAD, 64 runs (172 atoms): 2,257 to 5,533 s each on 4 vCPUs (AMD EPYC, Intel Xeon).", "r²SCAN relaxation, 128 runs (172 atoms): 308 to 2,374 s each on 16 vCPUs (AMD EPYC, Intel Xeon).", "HSE06 single point, 4 runs (172 atoms): 555 to 691 s each on 16 vCPUs (AMD EPYC)."]}